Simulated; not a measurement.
{"formula": "Sr2NiOsO6", "space_group": "R-3", "property": "band gap", "method": {"name": "HSE06, without phonons or spin–orbit coupling", "program": "The DFT code, with its own PAW data", "known_error": "In our tests on 44 magnetic insulators of 3d metals, HSE06 missed the measured gap, mostly an edge of absorption, by 0.7 eV on average, and was usually too wide."}, "notes": ["HSE06 with spin–orbit coupling isn't set up here for magnets.", "Spin–orbit coupling, which is left out, may change this gap.", "An atomic sphere holds only a third to three quarters of a 4d or 5d ion's spin.", "The remaining notes are on the crystal's structure and ground state.", "The magnetic orders were compared without spin–orbit coupling, which is strong on Os, and can change which is lowest.", "r²SCAN+U can choose the wrong magnetic order, or give one to a crystal that really has none."], "caution": "Some of these results are doubtful; see the notes after them.", "values": {"band_gap_eV": 0.68, "gap_type": null, "least_direct_gap_eV": null, "band_gap_with_spin_orbit_eV": null, "sizes_of_the_largest_moments_within_atomic_spheres_μB": {"Ni": 1.77, "Os": 1.09, "O": 0.14}}, "structure": {"cell": {"a": 5.581, "c": 13.524}, "sites": [["Sr", "6c", 0, 0, 0.2497], ["Ni", "3a", 0, 0, 0], ["Os", "3b", 0, 0, 0.5], ["O", "18f", 0.0112, 0.4674, 0.2478]], "relaxed_in": "r²SCAN+U (U = 2.4 eV on Ni)", "starting_structure": "a calculated one from the Alexandria database"}, "ground_state": {"method": "r²SCAN+U", "program": "dft", "energy_above_hull_meV_per_atom": 0, "band_gap_eV": 0.0, "band_gap_with_spin_orbit_eV": 0.0, "magnetic_order": "ferromagnetic", "kind_of_order_is_decided_in_this_method": false}, "notes_on_the_results": {"notes": ["By itself the majority spin has a gap of 0.68 eV, and the minority spin one of 2.71.", "The band edges were sought over the whole zone, but the least direct gap wasn't.", "HSE06's state is the lowest that the DFT code found in a search among other orbitals, spin states and valences, in the ground state's cell and magnetic order.", "It lies 22 meV per atom below the state that HSE06 reaches without a search, which has no gap.", "Its electrons have less symmetry than the structure, which wasn't relaxed in that state.", "A distortion would probably widen the gap.", "The search can miss a lower state, and doesn't try orders of the charges or orbitals that need a larger cell.", "The gap is from a k-mesh of 125 points, and changes by under 1% on one of 343.", "HSE06 can hold up moments and open a false gap in a compound of a 4d or 5d metal that is really a metal, as many ruthenates and molybdates are.", "The structure was relaxed as a metal's, since r²SCAN+U leaves it no gap.", "The remaining notes are on the crystal's structure and ground state.", "The magnetic order is undecided, since the lowest states are too close to rank with confidence.", "The Os ions lie on a symmetry axis and, by a rough count from the net moment, may have their d level partly filled. Uniform strains that split it led to no clearly lower state, but no run started from a Jahn–Teller distortion that alternates from ion to ion. So r²SCAN+U could have missed a gap that needs such a distortion, or an order of the orbitals or charges.", "The crystal comes out as a metal with its U, which suits insulators: a U favours moments, and an order of charges or orbitals that would open a gap can be missed."]}, "run_times": {"this_property": ["HSE06 single point (10 atoms, 5×5×5 k-mesh, spin-polarised): 37 s on 16 vCPUs (Intel Xeon).", "HSE06 search for a lower state of the electrons (10 atoms, 5×5×5 k-mesh, spin-polarised): 17 min on 16 vCPUs (Intel Xeon).", "HSE06 single point with a search for the band edges (10 atoms, 5×5×5 k-mesh, spin-polarised): 41 s on 16 vCPUs (Intel Xeon).", "HSE06 single point with a search for the band edges, on a denser k-mesh (10 atoms, 7×7×7 k-mesh, spin-polarised): 1.8 min on 16 vCPUs (Intel Xeon).", "Together these used 5.4 vCPU-hours."]}}